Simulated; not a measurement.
{"film": "amorphous Ga–Zn oxide (Ga:Zn = 2:1)", "defect": "one added H", "method": "Plane-wave PAW DFT in VASP 6.6.1, with the potentials In_d, Ga_d_GW, Zn, O and H, at 450 eV, in a periodic amorphous cell of about 72 metal atoms, made self-consistent at the one k-point (¼, ¼, ¼). Each run begins with a rough one in PBEsol, which in a charged cell gives a BRMIX warning, as it starts from neutral atoms. Every run is a single point at a structure that r²SCAN relaxed in our DFT code, in a cell that a learned potential had quenched. A defect's structure is a minimum from a search about one site. It needn't be the lowest there, nor its charge the stable one. The cell has one defect for about 100 O, and a uniform background cancels any charge. Its O are matched to the perfect film's by the least movement, which also names any vacant site, and a distance from the defect is from the nearest of that site and its H. r²SCAN and LAK are meta-GGAs, and HSE06 is a screened hybrid. A shift is a core electron's binding energy, as XPS sees it, less its element's mean in the perfect cell. An initial-state shift has no hole, and is that of the depth of r²SCAN's 1s level, for the metals too. A shift with the hole comes from the cost in total energy of taking an electron from one atom's O 1s, In 3d, Ga 2p or Zn 2p shell and out of the cell, while the valence electrons relax, without spin, and the atoms and the other core electrons are held. That cost less the 1s level's depth is set against its mean over eight O, or two atoms of that metal, drawn at random from the perfect cell, and the difference is added to the initial-state shift. A defect's cell is aligned with the perfect one on the levels of the half of the atoms that lie furthest from the defect. The atoms described are any hydroxyl's O, the nearest metal to any H on metal and, where electrons are trapped, the nearby metal or pair of metals whose spheres gain most s electrons in r²SCAN. Beside an H, those must also match the metals that hold the electrons in our DFT code. If that leaves no O or no metal, the most changed one is added, which is that within 4 Å whose 1s level the defect moves most, up or down. In, Ga and Zn count as bonded to O within 2.65, 2.35 and 2.5 Å, and to H within 2.45, 2.2 and 2.25, and H to O within 1.3.", "film's_making": "The film is modelled by 8 cubic, periodic and stoichiometric cells of 168 atoms, with no surface and no hydrogen of their own. A learned potential cooled each from a melt, at 10 K/ps from 1,900 to 700 K, at no pressure. r²SCAN relaxed the cells to zero pressure, though a cube keeps a shear stress of about 1 GPa, and aged them: it put a vacancy (neutral, and +2) or a proton at each O, or a hydride beside each metal atom, relaxed, undid that and relaxed again, and kept any form that was over 0.04 eV lower with no O–O or metal–metal bond. A wider search can still find lower ones. A sputtered or ALD film isn't made so, and its structure may differ.", "known_errors": "An initial-state shift can have the wrong sign beside a defect: in our first 450 or so defects, r²SCAN's hole added 0.4 to 1.0 eV at a hydroxyl, and took 0.3 to 1.0 eV from a metal with trapped electrons, 0.2 ± 0.1 from a hydride's metal and 0.1 ± 0.2 from an O beside a vacancy. Beside a charged defect that was alone, with no free carriers, the shifts would be roughly 0.2 eV higher for each positive charge and lower for each negative one, which can be 100% of them, and that isn't added. The few drawn atoms leave the zero of the shifts with a hole unsure by about 0.04 eV, or 8% of a shift of 0.5 eV. In five defects' cells, a cutoff of 600 eV or four k-points moved r²SCAN's shifts by at most 0.01 eV, or 2% of their mean size. Between gases, such shifts were within about 5% of those of PySCF with all electrons, though each metal had only two or three gases. No larger cell was tried, and no second code has repeated a film.", "lab_check": "Against hydroxyls' measured O 1s shifts in eight crystalline hydroxides and oxyhydroxides, r²SCAN's were 14% (0.16 eV) off on average, mostly too small, which passes our bar of 25%. LAK's and HSE06's were 12% off. In amorphous InGaZnO₄, ZnGa₂O₄ and ZnAl₂O₄, seven separations of O 1s from a metal's line, less the same in that metal's own oxide, were 92% (0.23 eV) off in r²SCAN, which misses that bar, though the sources themselves scatter by 0.1 to 0.3 eV. The shifts of metal–metal bonds in GaSe and InSe had the right sign and were 33% too small, but are too few for a test. No shift at a vacancy or a hydride was checked.", "series": "XPS shifts: added H atoms in amorphous Ga–Zn oxide (Ga:Zn = 2:1)", "cell": {"name": "cell 3, site 93", "atoms_with_no_defect": "Ga48 Zn24 O96", "side_Å": 12.69, "film's_density_g/cm³": 5.08}, "charge": "+1", "hydrogen_is": "a hydroxyl", "atoms_within_4_Å_of_the_defect_or_described_below,_by_their_numbers_in_this_cell,_xyz_in_Å": "H 168: 0.00 0.00 0.00; O 105: 0.67 0.32 -0.63; O 118: 0.33 -0.09 2.09; O 142: -1.81 -1.09 0.24; Zn 71: 1.76 1.34 0.83; Ga 19: -0.36 1.15 -2.04; Ga 40: -1.03 -1.34 1.87; Zn 69: 1.90 -1.34 -1.25; Ga 28: -1.24 -1.98 -1.29; O 136: -1.94 1.67 -1.24; O 143: 0.40 -2.67 -0.93; O 83: -1.29 -0.63 -2.57; Zn 56: -3.02 0.34 -0.34; Zn 59: 1.78 -1.59 2.09; O 153: 0.80 3.07 0.77; O 130: 2.90 -1.47 0.50; O 93: 0.10 -2.80 1.93; O 126: 0.79 2.69 -2.07; O 84: 1.77 -0.82 -3.06; O 150: 3.56 1.44 0.19; O 107: 2.49 1.04 2.77; Ga 36: 0.93 0.93 3.72; Zn 63: -2.26 3.28 -0.30", "atoms": [{"line": "O 1s of atom 105", "is": "a hydroxyl's O", "neighbours_(and_how_many_O_each_metal_has)": "Ga at 1.93 Å (5 O), Zn at 2.08 Å (5 O), Zn at 2.16 Å (5 O); H at 0.973 Å", "from_the_defect_Å": 0.97, "in_the_perfect_film": "Ga at 1.82 Å (5 O), Zn at 1.90 Å (4 O), Zn at 1.94 Å (4 O)", "moved_from_there_Å": 0.22, "initial-state_shift_in_r²SCAN_eV": 0.78, "of_which_the_change_from_the_perfect_film_eV": 1.88, "shift_with_the_hole_eV": {"r²SCAN": 1.31, "LAK": 1.42, "HSE06": 1.31}}, {"line": "Ga 2p of atom 19", "is": "the most changed metal within 4 Å", "neighbours": "O at 1.85, 1.92, 1.93, 1.93 and 2.07 Å; nearest metal Ga at 2.88 Å", "from_the_defect_Å": 2.37, "in_the_perfect_film": "O at 1.82, 1.86, 1.95, 1.96 and 2.10 Å; nearest metal Ga at 2.91 Å", "moved_from_there_Å": 0.05, "initial-state_shift_in_r²SCAN_eV": -0.06, "of_which_the_change_from_the_perfect_film_eV": 0.55, "shift_with_the_hole_eV": {"r²SCAN": -0.03, "LAK": 0.0, "HSE06": -0.05}}], "other_atoms_within_4_Å": {"columns": "the atom (and its neighbours), its distance from the defect in Å, its initial-state shift in r²SCAN, and the change in that from the perfect film, in eV", "rows": ["O 118 (Ga2Zn2) 2.12 -0.18 0.08", "O 142 (Ga2Zn) 2.12 0.17 0.14", "Zn 71 (5 O, was 4 O) 2.36 -0.04 0.23", "Ga 40 (4 O) 2.52 0.19 0.07", "Zn 69 (5 O, was 4 O) 2.64 -0.07 0.47", "Ga 28 (4 O) 2.67 -0.05 0.13", "O 136 (GaZn2) 2.85 -0.52 0.08", "O 143 (Ga2Zn, was Ga2Zn2) 2.86 0.04 0.08", "O 83 (Ga3Zn) 2.94 0.50 0.23", "Zn 56 (4 O) 3.06 -0.07 0.04", "Zn 59 (4 O, was 5 O) 3.17 0.38 0.18", "O 153 (Ga2Zn) 3.26 0.27 0.07", "O 130 (GaZn3) 3.29 0.30 0.18", "O 93 (Ga2Zn2) 3.40 0.07 0.15", "O 126 (Ga3) 3.49 -0.36 0.15", "O 84 (Zn3) 3.62 -0.79 0.30", "O 150 (GaZn2) 3.84 -0.53 -0.08", "O 107 (Ga2Zn) 3.87 -0.05 0.17", "Ga 36 (5 O) 3.95 0.16 0.08", "Zn 63 (4 O) 4.00 -0.24 -0.04"]}, "initial-state_shifts_in_r²SCAN_of_the_cell's_95_O_other_than_a_hydroxyl's": {"mean_change_from_the_perfect_film_of_the_12_within_4_Å_eV": 0.13, "greatest_eV": {"here": 1.07, "at_the_same_sites_in_the_perfect_film": 1.07}, "number_over_+0.8_eV": {"here": 3, "at_the_same_sites_in_the_perfect_film": 4}}, "rough_addition_to_the_shifts_beside_the_defect_if_it_were_alone,_with_no_background_or_free_carriers,_as_a_point_charge_in_the_film's_calculated_static_permittivity_eV": 0.25, "mean_seconds_for_one_hole_on_16_vCPUs,_with_the_last_two_starting_from_r²SCAN's_orbitals": {"the start in PBEsol": 290, "r²SCAN": 313, "LAK": 338, "HSE06": 2648}, "run_times": ["r²SCAN ground state, with core levels and field gradients, in VASP, 2 runs (168 to 169 atoms): 447 to 660 s each on 16 vCPUs (Intel Xeon).", "single points with a core hole in r²SCAN, then LAK, then HSE06, in VASP, 2 runs (169 atoms): 3,540 to 3,643 s each on 16 vCPUs (Intel Xeon).", "LAK ground state, with core levels and field gradients, in VASP (169 atoms): 608 s on 16 vCPUs (AMD EPYC).", "HSE06 ground state, with core levels and field gradients, in VASP (169 atoms): 3,254 s on 16 vCPUs (Intel Xeon)."]}